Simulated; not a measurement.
{"formula": "La8O3N4", "space_group": "C2/m", "property": "relaxed structure and formation energy", "method": {"name": "r²SCAN", "program": "dft", "known_error": "On compounds other than oxides and halides in our tests, it missed measured formation enthalpies by 0.06 eV per atom and volumes by 1.6% on average. Its competing phases and elements may have used any of our builds. Put on one zero, their energies agreed within 0.13 meV per atom in nine of ten, but about one magnetic run in fifty ended in another state."}, "notes": ["A learned potential took the relaxation's first steps, and DFT finished it. No distortion of lower symmetry was looked for, except any that an order of spins or orbitals brings, so the crystal may be unstable against one.", "The hull is built from a list of measured and predicted phases of these elements, in the same method. Most of those were relaxed by a learned potential and then loosely by DFT, which in a few left the potential's cell as it was.", "The states at the Fermi level are averaged over about 0.1 eV.", "A label such as La1 counts that element's sites, in the structure's order.", "The formation energy is relative to double hcp La, O₂ molecules and N₂ molecules.", "Our list of phases has no other structure of this formula, so none was compared."], "caution": "Some of these results are doubtful; see the notes after them.", "values": {"formation_energy_eV_per_atom": -2.063, "energy_above_hull_meV_per_atom": 48, "cohesive_energy_eV_per_atom": 6.0, "band_gap_eV": 0.0, "states_at_fermi_level_per_eV_per_atom": 0.36, "unenhanced_sommerfeld_coefficient_mJ_per_K2_per_mol_of_atoms": 0.86, "density_g_per_cm3": 7.04, "volume_Å3_per_atom": 19.1, "magnetic_order": "ferromagnetic", "kind_of_order_is_decided_in_this_method": false, "net_moment_μB_per_formula_unit": 1.19, "dimensions_of_bonding": 3, "is_polar": false, "nearest_neighbours_Å": {"La–N": 2.52, "La–O": 2.61}, "neighbours": {"La1": "3 N (1 at 2.60 and 2 at 2.63 Å) and 3 O (2 at 2.61 and 1 at 2.64 Å) [LaN₃O₃ octahedron]", "La2": "3 N (1 at 2.54 and 2 at 2.61 Å), 2 O at 2.63 Å and 12 La at 3.58 to 3.84 Å", "La3": "4 N (1 at 2.56, 1 at 2.61 and 2 at 2.62 Å), 1 O at 2.64 Å and 12 La at 3.57 to 3.84 Å", "La4": "2 N at 2.52 and 2.58 Å, 3 O (2 at 2.62 and 1 at 2.63 Å) and 12 La at 3.57 to 3.84 Å", "O1 and O2": "6 La at 2.61 to 2.64 Å", "N1 and N3": "6 La at 2.58 to 2.63 Å", "N2": "6 La (2 at 2.52, 2 at 2.54 and 2 at 2.56 Å)"}, "lowest_mixture_of_other_formulas": [{"formula": "La2ON", "space_group": "R-3m", "share_of_atoms": 0.533, "formation_energy_eV_per_atom": -2.375, "structure_is_from": "Alexandria"}, {"formula": "La3ON2", "space_group": "Immm", "share_of_atoms": 0.4, "formation_energy_eV_per_atom": -2.111, "structure_is_from": "Alexandria"}, {"formula": "La", "share_of_atoms": 0.067}], "energy_above_that_mixture_meV_per_atom": 48}, "structure": {"cell": {"a": 10.422, "b": 10.47, "c": 7.384, "beta": 134.68}, "sites": [["La", "4g", 0, 0.2517, 0], ["La", "4h", 0, 0.2573, 0.5], ["La", "4i", 0.2562, 0, 0.5029], ["La", "4i", 0.2625, 0, 0.02], ["O", "2a", 0, 0, 0], ["O", "4e", 0.25, 0.25, 0], ["N", "2b", 0, 0.5, 0], ["N", "2d", 0, 0.5, 0.5], ["N", "4f", 0.25, 0.25, 0.5]], "relaxed_in": "r²SCAN", "before_relaxation": {"source": "a calculated one from the Alexandria database", "space_group": "C2/m", "cell": {"a": 10.434, "b": 10.499, "c": 7.397, "beta": 134.59}, "sites": [["La", "4g", 0, 0.2519, 0], ["La", "4h", 0, 0.2577, 0.5], ["La", "4i", 0.2567, 0, 0.5034], ["La", "4i", 0.2626, 0, 0.0202], ["O", "2a", 0, 0, 0], ["O", "4e", 0.25, 0.25, 0], ["N", "2b", 0, 0.5, 0], ["N", "2d", 0, 0.5, 0.5], ["N", "4f", 0.25, 0.25, 0.5]]}}, "notes_on_the_results": {"notes": ["Through its 1 to 3 O and 2 to 4 N, each La shares edges with 8 to 12 La, and corners with 6 to 9 La (La–N/O–La 93 to 180°).", "The relaxed crystal is itself among the listed phases, one from Alexandria.", "The magnetic order is undecided, since a rougher run with opposed spins, which are slight within the atomic spheres, ended near or below parallel spins and wasn't followed up. DFT often gives a metal weak moments that the real one lacks, so this one's may not be real."]}, "run_times": {"relaxation_and_ground_state": ["The learned potential PET-MAD, first guess at the structure, which DFT may not use (15 atoms): 12 s on 4 vCPUs (AMD EPYC).", "r²SCAN single point, 2 runs (15 atoms): 20 s (3×3×3 k-mesh, spin-polarised) and 24 s (5×5×5 k-mesh, light settings) on 4 vCPUs (AMD EPYC).", "r²SCAN single point, 10 runs: from 10 s to 70 s (both of those: 15 atoms, 5×5×5 k-mesh, spin-polarised, light settings) on 16 vCPUs (AMD EPYC), summing to 4.1 min.", "r²SCAN relaxation, 2 runs (15 atoms, 5×5×5 k-mesh, 4 steps): 15 s and 16 s (spin-polarised) on 16 vCPUs (AMD EPYC).", "r²SCAN single point with band energies (15 atoms, 300 k-points, bands at 239 k-points, spin-polarised): 1.7 min on 16 vCPUs (AMD EPYC).", "Together these used 1.7 vCPU-hours."]}}